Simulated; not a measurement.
{"formula": "BaGa(BO3)F2", "space_group": "P6_3/m", "property": "point defect", "of": {"defect": "O on F's site"}, "method": {"name": "r²SCAN supercell at one k-point, searched from several starting structures in PBEsol, relaxed in VASP, given its energies by single points in our DFT code, corrected for its size, and set against HSE06's band edges", "program": "VASP 6.6.1 for the supercells' structures, with our DFT code for their energies, our DFT code for the band edges and the permittivity, and pydefect 0.10.1 for the correction", "known_error": "This sort of defect wasn't checked systematically, but donors' levels deeper than 0.1 eV were 0.4 eV from measured ones on average, and anion vacancies' 0.6 eV; formation energies were 0.5 eV off for Schottky and Frenkel pairs, nearly all in halides, and a like calculation of neutral oxygen vacancies was 0.8 eV off. All those tests but the oxygen vacancies' had VASP's energies for the supercells, and not our DFT code's. The cells weren't relaxed again in our DFT code, which would usually change the energies only slightly. A capture's relaxation and emission peak are more sensitive to that."}, "notes": ["Charges from +3 to −1 were calculated, in a supercell of 64 atoms whose images lie 9.6 Å apart. There, at one mean-value k-point, away from Γ, VASP relaxed 15 defect structures with PBEsol, and then, with r²SCAN, the best at each charge that the defect held. A relaxation stops, often at its first step in the second functional, once it is predicted to gain under 4 meV more in the first or 8 meV in the second, and that gain is counted. One that runs out of steps may have up to 50 meV left. The size correction (after Kumagai and Oba) uses a static permittivity of 9.4 to 10.1 by axis.", "The remaining notes are on the crystal's structure and ground state.", "The gap in r²SCAN is typically 20 to 30% too narrow, by our tests."], "caution": "Some of these results are doubtful; see the notes after them.", "structure": {"cell": {"a": 4.894, "c": 9.579}, "sites": [["Ba", "2b", 0, 0, 0], ["Ga", "2c", "1/3", "2/3", 0.25], ["B", "2d", "2/3", "1/3", 0.25], ["O", "6h", 0.3753, 0.0652, 0.25], ["F", "4f", "1/3", "2/3", 0.0457]], "relaxed_in": "r²SCAN", "starting_structure": "a measured one from the Crystallography Open Database"}, "values": {"host_band_gap_eV": 7.21, "stable_charges": [2, 1, 0, -1], "transition_levels": [{"charges": "+2/+1", "above_valence_band_eV": 0.44, "below_conduction_band_eV": 6.77}, {"charges": "+1/0", "above_valence_band_eV": 1.78, "below_conduction_band_eV": 5.43}, {"charges": "0/-1", "above_valence_band_eV": 2.65, "below_conduction_band_eV": 4.56}], "formation_energy_with_fermi_level_at_valence_band_top_eV": {"+2": -0.44, "+1": null, "0": 1.78, "-1": 4.43}, "formation_energy_with_fermi_level_in_mid_gap_eV": 0.83, "growth_for_these_energies": {"favours_the_defect": "most", "chemical_potentials_from_elements_at_0_K_eV": {"O": -1.1, "F": -3.26}, "in_equilibrium_with": ["O₂ gas at 1000 K and 1 bar", "solid BaF₂ from the Materials Project", "solid Ga₂O₃ from the Materials Project", "solid Ba₃B₆O₁₁F₂ from the Materials Project"]}, "opposite_growth": {"chemical_potentials_from_elements_at_0_K_eV": {"O": -3.52, "F": -4.0}, "in_equilibrium_with": ["solid GaO from our own calculations", "solid BaBOF₃"], "adds_to_formation_energy_eV": 1.68}, "unpaired_electrons": {"+2": 1, "+1": null, "0": 1, "-1": 0}, "capture_of_a_carrier": {"charge_before": 0, "captures": "electron", "zero_phonon_line_eV": 4.56, "relaxation_energy_eV": 1.57, "mean_phonon_energy_meV": 52, "huang_rhys_factor": null, "classical_barrier_to_nonradiative_capture_eV": null, "emission_peak_if_radiative_eV": 2.98, "emission_width_at_300_K_eV": 0.77}}, "ground_state": {"method": "r²SCAN", "program": "our DFT code", "energy_above_hull_meV_per_atom": 0, "magnetic_order": "none"}, "notes_on_the_results": {"notes": ["Aligned by the mean electrostatic potential, HSE06's valence-band top lies 0.86 eV below r²SCAN's, and its conduction-band bottom 0.37 eV above r²SCAN's, whose gap is 5.98 eV with the supercell's settings. Unless it is said below, a deep level stays put while those edges move, so its depth changes by that edge's shift.", "The formation energies and levels are from single points in our DFT code with r²SCAN, at the same k-point, on the structures that VASP relaxed: the perfect cell's and the defect's at charges of +3, +2, +1, 0 and −1. The elements' energies are our DFT code's too, as the chemical potentials are. The structures, the spins, the orbitals that decide which states count and the relaxation that follows a capture are VASP's. So are r²SCAN's own gap and band edges above, and the energy by which the perfect crystal traps a carrier, which therefore compares only roughly with the energies here.", "At a charge of −1, it has 1 Ga at 1.82 Å, 3 Ba at 2.72 Å and 1 B at 2.81 Å, where F had 1 Ga at 1.96 Å, 1 B at 2.83 Å and 3 Ba at 2.86 Å. At a charge of 0, with one unpaired electron and 86% of the atoms' spin on one O, it has 1 Ga at 1.95 Å, 2 Ba at 2.81 Å and 1 B at 2.83 Å, where F had 1 Ga at 1.96 Å, 1 B at 2.83 Å and 3 Ba at 2.86 Å (of which 1 Ba is now 3.07 Å away). At a charge of +1, it has 1 O at 1.49 Å, 1 Ga at 1.84 Å and 2 Ba at 2.75 to 2.95 Å, where F had 1 Ga at 1.96 Å, 1 B at 2.83 Å and 3 Ba at 2.86 Å (of which 1 Ba is now 3.96 Å away and 1 B is now 3.61 Å away), and lies 1.1 Å off the site. At a charge of +2, with one unpaired electron and 78% of the atoms' spin on three O, it has 1 O at 1.37 Å, 1 Ga at 1.96 Å and 1 Ba at 2.80 Å, where F had 1 Ga at 1.96 Å, 1 B at 2.83 Å and 3 Ba at 2.86 Å (of which 2 Ba are now 3.15 to 4.03 Å away and 1 B is now 3.78 Å away), and lies 1.2 Å off the site.", "At a charge of 0 the defect can capture an electron from the conduction-band bottom, which frees 4.56 eV. The atoms then move, by 4.2 amu^½ Å in mass-weighted distance, and give 1.57 eV to phonons, so the emission peaks at 2.98 eV. Of that relaxation, 0.57 eV is the correction for the cell's size, mostly for the ions' polarisation beyond it. The motion and its forces are only those within the cell. By the forces that set off that motion, the phonons' mean energy is 52 meV. That makes the band 0.67 eV wide at half its height in the cold, and 0.77 eV at 300 K. The classical barrier to capture and the Huang–Rhys factor are too sensitive to the small forces that were left on the initial structure to be given. Any error in HSE06's gap passes into these energies. Stiff modes rule the phonons' mean energy, so a Huang–Rhys factor made from it would be a lower bound. The electron is taken from its band's edge, though by this method it first traps itself in this crystal, by 0.61 eV, which would lower the zero-phonon line by as much. In our tests in GaN, this method's emission peaks were 0.15 to 0.9 eV too low.", "F₂ and O₂ are taken as no richer than at 1000 K and 1 bar, and all else is at 0 K. With the Fermi level near enough to the valence-band top, or less than 2.78 eV below the conduction-band bottom, its energy is below zero, so it would form until it had pushed the Fermi level back.", "The level (+2/+1) lies inside r²SCAN's own valence band, and would leave the gap if it moved with that edge to HSE06's. By this method, the last hole at a charge of +2 is bound hardly more deeply, if at all, than one that traps itself in the perfect crystal, which gains 1.03 eV with its self-interaction avoided. So it may belong or pass to the host, and that charge may not be stable. Only the nearest neighbours are listed, so longer bonds may be left out. HSE06 often makes so wide a gap too narrow, by a few tenths of an eV or, in the widest, by over 2 eV, so levels may lie further from one edge or both than is given, and one just inside the true gap may be missed. The edges' error also passes into the formation energies of charged states, and of those with a shallow or localised carrier.", "With two or more holes, this defect may have a lower structure than the search found, since the atoms around it can then bond or move in more ways than were tried. So the values that this is likeliest to change aren't given, and the others are for the structures that were found."]}, "run_times": {"this_property": ["Our DFT code, r²SCAN single point, 7 runs: from 12 s (16 atoms, 75 k-points) to 46 s (64 atoms, 1 k-point, spin-polarised) on 4 vCPUs, summing to 3.1 min.", "Our DFT code, HSE06 single point with band energies (16 atoms, 32 k-points, bands at 1 k-point): 29 s on 16 vCPUs (AMD EPYC).", "Our DFT code, r²SCAN single point with band energies (16 atoms, 108 k-points, bands at 4 k-points): 19 s on 4 vCPUs (Intel Xeon).", "Our DFT code, r²SCAN DFPT Γ-point phonons, permittivity and Born charges with their ground state (16 atoms, 75 k-points, further k-points of its own for the field's response): 20 s on 16 vCPUs (AMD EPYC).", "pydefect, finite-size charge corrections, 18 runs: 2 to 3 s each on 4 vCPUs, summing to 41 s.", "Its runs, timed or not, include those on the perfect crystal, and any on an element, but not those behind its hull of competing phases."]}}